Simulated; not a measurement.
{"formula": "Sc4SnC2Sb", "space_group": "P-6m2", "property": "orbital make-up of the electronic states", "method": {"name": "r²SCAN, with Löwdin's projections of the states", "program": "our DFT code", "known_error": "In our tests on 61 crystals, our DFT code and VASP agreed within 0.05 eV on a centre and 1 point on a share nine times in ten, but another choice of orbitals often changes a share by 10 to 60% of itself, and typically moves a centre by 0.1 eV, or by 0.3 for an early metal's d and 0.7 for a metal's p."}, "notes": ["Our DFT code projects the states on free atoms' orbitals, made orthogonal by Löwdin's method, and our own script averages over energy, so counts and shares are approximate.", "A shell's centre is the mean energy of the middle 80% of its filled states, over all its element's atoms, and its marks are the means around their 10% and 90% points. Its count includes its share of the bonds, so a formally empty shell has one too.", "Energies are from the Fermi level, and states are counted down to −17 eV. A shell may have gaps between its marks, so its centre is a mean and needn't be a level. Weight in a distant band can pull a mark far out, and the centre too.", "Densities of states are of both spins, and are converged to about 5%, except beside narrow peaks and in dips. Those at the Fermi level are averaged over about 0.1 eV, so beside a steep edge they take in its tail.", "The rest of the states lies in shells that aren't named, such as most elements' outer s, or in no orbital, as between the atoms. Most metals' empty p shells aren't projected on, so their neighbours' counts and shares take in part of that weight.", "The d shell of Sc is wide enough to take in part of the neighbours' states, so its weight in the filled states and at the Fermi level can be too high.", "These states are calculated without spin–orbit coupling, which would split Sb 5p and Sn 5p."], "structure": {"cell": {"a": 3.399, "c": 14.494}, "sites": [["Sc", "2g", 0, 0, 0.3362], ["Sc", "2h", "1/3", "2/3", 0.1703], ["Sn", "1a", 0, 0, 0], ["C", "2i", "2/3", "1/3", 0.2544], ["Sb", "1d", "1/3", "2/3", 0.5]], "relaxed_in": "r²SCAN", "starting_structure": "a calculated one from the Open Quantum Materials Database"}, "values": {"filled_shells": {"Sc 3d": {"electrons_per_atom": 1.8, "centre_eV": null, "lower_mark_eV": null, "upper_mark_eV": -0.8}, "Sn 5s": {"electrons_per_atom": 1.5, "centre_eV": -7.08, "lower_mark_eV": -9.3, "upper_mark_eV": -3.3}, "Sn 5p": {"electrons_per_atom": 2.9, "centre_eV": -2.33, "lower_mark_eV": null, "upper_mark_eV": -0.9}, "C 2p": {"electrons_per_atom": 3.5, "centre_eV": -2.21, "lower_mark_eV": -3.5, "upper_mark_eV": -1.5}, "Sb 5s": {"electrons_per_atom": 1.7, "centre_eV": -9.69, "lower_mark_eV": -11.6, "upper_mark_eV": -5.8}, "Sb 5p": {"electrons_per_atom": 3.6, "centre_eV": -3.2, "lower_mark_eV": null, "upper_mark_eV": -1.1}}, "states_at_the_fermi_level_per_eV_per_atom": 0.4, "mean_states_per_eV_per_atom_in_ranges_from_the_fermi_level": {"−1.5 to 0 eV": 0.32, "−0.3 to 0 eV": 0.27, "0 to 0.3 eV": 0.36, "0 to 1.5 eV": 0.43}, "shares_at_the_fermi_level_percent": {"Sc 3d": 75, "Sn 5p": 10, "Sb 5p": 8, "C 2p": 1, "Sn 5s": 1, "the rest": 4}, "states_at_the_fermi_level_per_eV_per_atom_of_its_element": {"Sc 3d": 0.6, "Sn 5s": 0.029, "Sn 5p": 0.31, "C 2p": 0.017, "Sb 5s": 0.012, "Sb 5p": 0.27}}, "ground_state": {"method": "r²SCAN", "program": "our DFT code", "energy_above_hull_meV_per_atom": 12, "magnetic_order": "none"}, "notes_on_the_results": {"notes": ["Part of Sc 3d lies far down, among the s bands, which pull its lower mark down to −7.6 eV, and can pull its centre too, which comes out at −2.42 eV, so neither is given as a value.", "Part of Sn 5p lies far down, among the s bands, which pull its lower mark down to −6.1 eV, so that isn't given as a value.", "Part of Sb 5p lies far down, among the s bands, which pull its lower mark down to −6.0 eV, so that isn't given as a value.", "Within 1.5 eV of the Fermi level the density of states, per eV and atom and averaged over about 0.1 eV, is highest (0.93) at the lower end of that range. Within 1.5 eV of the Fermi level it is lowest (0.15) at −0.65 eV."]}, "run_times": {"this_property": ["Our DFT code, r²SCAN single point with density of states (8 atoms, 432 k-points, 2,420-point k-mesh for the density of states): 43 s on 4 vCPUs (AMD EPYC)."]}}